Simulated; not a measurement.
{"material": "amorphous SiO₂/largely crystalline HfO₂ with an oxide layer of 75% Tb and 25% Y", "family": "dipole layers between amorphous silica and largely crystalline hafnia", "design": {"dopant": "Tb", "codopant": "Y", "share": 25}, "added_cations_1e14_per_cm2": {"Tb": 5.44, "Y": 1.81}, "method": "Learned potentials made this structure. NEP89 quenched the two films, and PET-MAD relaxed them, and then, with every mass set to 25 u, melted the middle of the stack at 5000 K, held it at 3200 K for 4.5 ps, cooled it to 1400 K in 9 ps and then to 100 K, and relaxed it. r²SCAN in our DFT code at 500 eV (PAW, Γ point, dipole correction) then relaxed it for up to 12 steps, towards 0.12 eV/Å. Atoms tagged 0 stayed where the potentials put them, and those tagged 2 moved as one body. The undoped stacks' and crystalline oxides' values were calculated beforehand in our DFT code, with the same PAW files. A threshold shift is the vacuum step of a blank, which is the same stack with a layer of HfO₂, less this stack's. The learned potential is poor for open 4f shells, so it melted Y in place of Tb, and only the DFT relaxation tells the two apart. There Tb is trivalent, with its 4f electrons held in the core, so their levels are left out of the gap.", "check_against_measurements": "This method missed its check: for six elements, differences between mean shifts were 0.32 V off, where 0.25 was allowed and predicting no change gives 0.44. That supports a large change's direction, and not its size. The other quantities are unchecked. No measured shift was compared for Tb. Measured with Y alone, in other stacks: −0.14 V for 0.1 nm of its oxide, and −0.22 V for 0.7 nm (Zheng et al., IEEE Transactions on Electron Devices, 2022).", "limits": "There is no silicon channel, gate metal or fixed charge, and the layer was put at the interface by hand. The potentials have no explicit long-range electrostatics. PET-MAD's energies favour large dipoles more than r²SCAN's do, so it probably exaggerates differences between layers. The slab's free faces can set its gap. The melt's height is fixed by an assumed volume for each oxide, which the added thickness mostly repeats.", "note": "This is one small glass. Its step scatters from glass to glass by 0.6 to 1.2 V, depending on the layer, so only the mean of many is a prediction. A state's shares are as our DFT code divides it among the atoms, and another division would give other shares.", "caution": "Some of these results are doubtful; see the notes after them.", "zero_of_the_shifts": "The blank only adds HfO₂ to HfO₂, which should shift nothing, yet its vacuum step lies 0.26 ± 0.05 V from that of the stack with no layer, for an unknown cause. So the zero of these shifts is unsure by about that much, and those from the blank were mostly more negative than the measured ones.", "threshold_shift_of_all_cells_V": {"mean": -0.45, "standard_error": 0.07, "cells": 126, "mean_from_the_stack_with_no_layer": -0.193}, "r2SCAN": {"vacuum_step_hafnia_less_silica_eV": -0.8, "slab_gap_eV": 4.233, "highest_filled_state_shares": {"Si": 0.0, "O": 0.94, "Hf": 0.01, "Tb": 0.03, "Y": 0.02}, "lowest_empty_state_shares": {"Si": 0.0, "O": 0.43, "Hf": 0.54, "Tb": 0.02, "Y": 0.0}, "threshold_shift_V": -0.728, "largest_force_left_eV_per_angstrom": 0.105, "dopants": {"Tb": {"effective_coordination_number": 4.96, "oxygen_bond_angstrom": 2.27, "share_of_its_oxygens_on_Si": 0.44, "share_of_its_oxygens_on_Hf": 0.59}, "Y": {"effective_coordination_number": 4.81, "oxygen_bond_angstrom": 2.231, "share_of_its_oxygens_on_Si": 0.11, "share_of_its_oxygens_on_Hf": 0.78}}, "Si_O_Si_bridges": 42, "oxygens_on_one_Si": 12, "O_O_bonds": 0}, "structure_from_the_learned_potentials": {"cell_angstrom": [10.5, 10.5, 29.0], "elements": "Si O O O O O O O O O Si O Si O O Si Si Si O O O O Si O O O O O Si O O Si O O O Si Si O O O O O O O O Si O Si O O Si Si Si O Si Si Si Si O O Si O O Si O O O Si O O Si O O O Hf Hf Hf O O Hf Hf O O O O Hf O O O Hf O O Hf O O O Hf O O Hf Hf Hf O Hf O O O O Hf O Hf O O O Hf Hf O O O O Hf O Hf O Hf O O O O Hf O O O O O O O Hf O O O O Hf Hf O O O O O Tb Tb O O O Tb Tb O Tb O O Y O Y Tb", "tags": "10111111100010110000100100100100111111000100100010111111100011001100011121121111111122221112121212122121122122222111212221212212122211211121122211111111111111111111", "positions_angstrom": [[6.383, 4.215, 11.363], [1.604, 3.578, 8.454], [8.876, 1.628, 9.578], [0.454, 3.587, 10.833], [9.461, 7.475, 11.71], [7.989, 9.669, 9.64], [7.844, 3.399, 11.407], [6.608, 5.543, 12.235], [5.42, 9.35, 10.424], [5.848, 6.997, 8.816], [1.526, 3.075, 6.92], [8.261, 9.441, 5.189], [8.391, 1.878, 11.117], [1.726, 1.472, 6.855], [2.639, 5.959, 15.659], [8.601, 8.32, 12.79], [8.939, 3.014, 5.836], [4.393, 4.19, 6.862], [9.164, 0.213, 7.312], [5.529, 4.785, 5.804], [4.394, 1.156, 10.197], [5.599, 0.946, 6.018], [9.341, 0.075, 5.695], [9.33, 9.672, 13.19], [7.541, 5.536, 7.374], [2.897, 3.779, 6.257], [3.405, 1.514, 12.686], [0.413, 10.182, 5.433], [8.28, 0.438, 8.633], [8.166, 4.054, 14.488], [4.138, 5.215, 8.095], [7.196, 8.347, 5.822], [3.083, 6.443, 13.056], [7.127, 0.836, 11.418], [1.221, 1.076, 9.572], [10.287, 0.493, 13.144], [1.34, 9.922, 9.269], [6.04, 4.6, 9.822], [1.435, 9.415, 7.673], [3.192, 10.084, 5.785], [8.231, 4.339, 5.132], [9.607, 1.502, 12.073], [5.116, 2.912, 7.558], [6.744, 0.899, 8.348], [8.649, 6.952, 9.364], [7.1, 5.345, 5.814], [7.702, 2.66, 6.859], [7.386, 6.855, 8.318], [2.794, 9.541, 9.937], [7.171, 6.848, 5.134], [1.378, 2.726, 9.868], [4.95, 5.742, 9.377], [2.777, 0.096, 13.225], [0.733, 6.51, 10.122], [4.256, 10.162, 9.605], [10.002, 7.504, 10.144], [6.923, 9.823, 10.855], [1.708, 10.411, 6.416], [7.702, 8.119, 7.351], [9.097, 1.572, 5.044], [4.007, 2.212, 11.358], [0.767, 5.565, 13.485], [4.488, 10.1, 8.014], [6.295, 1.896, 7.156], [0.096, 9.04, 9.843], [1.269, 0.007, 12.631], [5.653, 8.899, 5.839], [4.717, 10.113, 6.405], [10.487, 3.394, 6.346], [2.852, 3.12, 10.643], [1.957, 6.42, 14.237], [4.02, 6.168, 10.608], [4.69, 5.915, 23.956], [3.429, 4.944, 18.202], [10.17, 2.374, 18.644], [6.129, 9.418, 22.429], [2.526, 0.798, 19.735], [3.93, 8.623, 16.563], [1.103, 9.428, 20.272], [7.396, 0.791, 19.85], [2.476, 7.822, 19.86], [8.319, 7.274, 13.959], [3.527, 2.515, 19.322], [6.162, 2.308, 20.366], [2.249, 5.917, 23.905], [0.879, 2.417, 22.424], [9.941, 9.417, 23.956], [5.014, 0.668, 22.138], [3.633, 0.356, 17.965], [4.931, 2.036, 17.693], [6.241, 5.761, 20.339], [10.263, 7.667, 22.141], [7.158, 7.602, 15.785], [5.016, 7.666, 22.143], [10.494, 9.596, 16.556], [10.265, 4.168, 22.14], [1.926, 9.133, 16.067], [2.249, 2.417, 23.897], [6.511, 8.18, 17.72], [8.795, 4.165, 23.533], [6.132, 2.417, 22.434], [7.17, 4.063, 19.793], [9.941, 5.916, 23.956], [10.446, 9.468, 18.575], [3.646, 9.546, 20.095], [5.015, 4.166, 22.142], [2.29, 0.664, 21.942], [8.739, 6.401, 16.447], [0.88, 5.918, 22.43], [2.249, 9.42, 23.902], [3.542, 4.164, 23.53], [7.5, 2.419, 23.912], [7.543, 4.162, 21.949], [6.185, 0.576, 18.235], [2.28, 4.156, 19.631], [4.107, 6.36, 16.999], [7.542, 0.672, 21.949], [1.135, 2.432, 20.325], [7.542, 7.666, 21.948], [4.69, 9.416, 23.953], [3.543, 0.665, 23.528], [9.058, 2.581, 17.027], [6.129, 5.915, 22.432], [10.249, 1.148, 14.575], [3.544, 7.665, 23.531], [7.499, 9.42, 23.902], [6.445, 9.428, 20.212], [2.292, 4.168, 21.943], [4.148, 7.398, 18.85], [8.794, 7.666, 23.532], [9.943, 2.415, 23.953], [10.263, 0.666, 22.138], [1.438, 6.03, 20.158], [5.627, 7.862, 14.462], [4.69, 2.414, 23.956], [8.665, 2.519, 19.924], [8.483, 5.204, 18.829], [4.944, 9.336, 18.496], [7.5, 5.918, 23.905], [7.263, 9.663, 15.537], [9.454, 7.843, 19.064], [2.292, 7.666, 21.947], [0.88, 9.417, 22.428], [8.795, 0.666, 23.532], [0.709, 4.092, 18.345], [5.16, 1.583, 15.851], [1.014, 0.82, 18.372], [3.945, 9.494, 12.963], [1.451, 7.938, 14.638], [7.416, 7.411, 19.588], [5.084, 10.004, 15.002], [7.167, 8.73, 12.044], [5.915, 5.906, 16.339], [5.208, 3.18, 11.83], [1.939, 5.314, 11.354], [4.966, 7.398, 12.472], [2.706, 0.072, 14.877], [8.937, 5.192, 13.069], [8.927, 0.276, 18.585], [1.518, 8.038, 17.987], [7.693, 4.394, 16.476], [6.285, 3.517, 18.027], [8.857, 0.583, 16.056], [10.287, 6.136, 17.974]]}, "structure_after_r2SCAN": {"cell_angstrom": [10.5, 10.5, 29.0], "elements": "Si O O O O O O O O O Si O Si O O Si Si Si O O O O Si O O O O O Si O O Si O O O Si Si O O O O O O O O Si O Si O O Si Si Si O Si Si Si Si O O Si O O Si O O O Si O O Si O O O Hf Hf Hf O O Hf Hf O O O O Hf O O O Hf O O Hf O O O Hf O O Hf Hf Hf O Hf O O O O Hf O Hf O O O Hf Hf O O O O Hf O Hf O Hf O O O O Hf O O O O O O O Hf O O O O Hf Hf O O O O O Tb Tb O O O Tb Tb O Tb O O Y O Y Tb", "tags": "10111111100010110000100100100100111111000100100010111111100011001100011121121111111122221112121212122121122122222111212221212212122211211121122211111111111111111111", "positions_angstrom": [[6.348, 4.112, 11.347], [1.604, 3.578, 8.454], [8.886, 1.593, 9.599], [0.369, 3.53, 10.781], [9.515, 7.493, 11.692], [7.979, 9.643, 9.611], [7.811, 3.299, 11.397], [6.574, 5.44, 12.211], [5.416, 9.312, 10.405], [5.848, 6.997, 8.816], [1.526, 3.075, 6.92], [8.261, 9.441, 5.189], [8.395, 1.789, 11.144], [1.726, 1.472, 6.855], [2.513, 5.534, 15.53], [8.583, 8.214, 12.793], [8.939, 3.014, 5.836], [4.393, 4.19, 6.862], [9.164, 0.213, 7.312], [5.529, 4.785, 5.804], [4.387, 1.132, 10.167], [5.599, 0.946, 6.018], [9.341, 0.075, 5.695], [9.254, 9.584, 13.314], [7.541, 5.536, 7.374], [2.897, 3.779, 6.257], [3.358, 1.342, 12.643], [0.413, 10.182, 5.433], [8.28, 0.438, 8.633], [8.099, 3.734, 14.334], [4.138, 5.215, 8.095], [7.196, 8.347, 5.822], [3.028, 6.287, 12.998], [7.131, 0.751, 11.429], [1.2, 1.046, 9.544], [10.324, 0.344, 13.135], [1.336, 9.899, 9.264], [6.034, 4.543, 9.806], [1.435, 9.415, 7.673], [3.192, 10.084, 5.785], [8.231, 4.339, 5.132], [9.613, 1.368, 12.09], [5.116, 2.912, 7.558], [6.744, 0.899, 8.348], [8.624, 6.944, 9.378], [7.1, 5.345, 5.814], [7.702, 2.66, 6.859], [7.386, 6.855, 8.318], [2.787, 9.513, 9.93], [7.171, 6.848, 5.134], [1.334, 2.683, 9.848], [4.971, 5.709, 9.363], [2.758, -0.094, 13.178], [0.717, 6.496, 10.028], [4.252, 10.132, 9.601], [10.001, 7.496, 10.12], [6.924, 9.75, 10.84], [1.708, 10.411, 6.416], [7.702, 8.119, 7.351], [9.097, 1.572, 5.044], [3.953, 2.126, 11.363], [0.701, 5.425, 13.366], [4.488, 10.1, 8.014], [6.295, 1.896, 7.156], [0.08, 9.035, 9.821], [1.252, -0.21, 12.548], [5.653, 8.899, 5.839], [4.717, 10.113, 6.405], [10.487, 3.394, 6.346], [2.783, 3.036, 10.672], [1.901, 6.208, 14.177], [4.0, 6.089, 10.568], [4.44, 5.387, 23.795], [3.235, 4.408, 18.049], [9.915, 1.846, 18.498], [5.879, 8.89, 22.269], [2.244, 0.271, 19.576], [3.786, 8.142, 16.458], [0.844, 8.926, 20.122], [7.138, 0.273, 19.695], [2.246, 7.318, 19.71], [8.301, 7.095, 13.893], [3.263, 1.968, 19.185], [5.915, 1.803, 20.198], [1.999, 5.389, 23.744], [0.629, 1.889, 22.263], [9.691, 8.888, 23.795], [4.764, 0.14, 21.977], [3.318, -0.179, 17.721], [4.683, 1.6, 17.58], [6.019, 5.228, 20.18], [10.013, 7.139, 21.981], [7.032, 7.192, 15.698], [4.766, 7.138, 21.982], [10.294, 9.109, 16.413], [10.015, 3.64, 21.979], [1.854, 8.948, 16.108], [1.999, 1.889, 23.737], [6.314, 7.731, 17.587], [8.545, 3.637, 23.372], [5.882, 1.888, 22.274], [6.961, 3.546, 19.633], [9.691, 5.388, 23.795], [10.18, 8.936, 18.42], [3.395, 9.058, 19.929], [4.765, 3.637, 21.981], [2.04, 0.136, 21.782], [8.561, 5.906, 16.286], [0.63, 5.39, 22.269], [1.999, 8.892, 23.742], [3.293, 3.636, 23.37], [7.25, 1.891, 23.751], [7.293, 3.634, 21.788], [5.874, 0.088, 18.118], [2.045, 3.634, 19.46], [3.95, 5.872, 16.891], [7.292, 0.144, 21.788], [0.876, 1.893, 20.162], [7.292, 7.138, 21.787], [4.44, 8.888, 23.793], [3.293, 0.137, 23.367], [8.802, 2.063, 16.882], [5.879, 5.387, 22.271], [10.391, 0.949, 14.583], [3.294, 7.137, 23.371], [7.249, 8.892, 23.742], [6.198, 8.912, 20.067], [2.043, 3.64, 21.783], [3.945, 6.883, 18.743], [8.544, 7.138, 23.371], [9.693, 1.887, 23.792], [10.013, 0.138, 21.977], [1.213, 5.509, 19.967], [5.54, 7.494, 14.396], [4.44, 1.886, 23.796], [8.421, 1.99, 19.787], [8.285, 4.653, 18.641], [4.701, 8.842, 18.353], [7.25, 5.39, 23.744], [7.16, 9.26, 15.477], [9.25, 7.287, 18.92], [2.042, 7.138, 21.787], [0.63, 8.889, 22.267], [8.545, 0.138, 23.372], [0.494, 3.541, 18.181], [5.018, 1.242, 15.744], [0.765, 0.296, 18.177], [3.945, 9.325, 12.901], [1.472, 7.707, 14.678], [7.19, 6.901, 19.449], [4.989, 9.638, 14.99], [7.173, 8.637, 12.012], [5.759, 5.461, 16.222], [5.155, 3.104, 11.822], [1.884, 5.257, 11.28], [4.915, 7.242, 12.379], [2.648, -0.195, 14.815], [8.91, 5.006, 13.024], [8.684, -0.243, 18.47], [1.344, 7.617, 17.866], [7.475, 3.904, 16.311], [6.058, 3.038, 17.878], [8.812, 0.132, 15.801], [10.112, 5.606, 17.804]]}, "notes_on_the_results": {"known_limit": "Where our DFT code holds a lanthanide's 4f shell in the core, it uses pslibrary's PAW files with an added f projector. That projector was set by agreement with VASP, so a repeat in VASP isn't wholly independent. "}, "run_times": ["melt and quench of 2 cells with the learned potential PET-MAD, 64 runs (164 atoms): 2,499 to 4,549 s each on 4 vCPUs (AMD EPYC, Intel Xeon).", "r²SCAN relaxation in our DFT code, 127 runs (164 atoms): 147 to 1,082 s each on 16 vCPUs (AMD EPYC, Intel Xeon).", "HSE06 single point in our DFT code, 4 runs (164 atoms): 562 to 1,181 s each on 16 vCPUs (AMD EPYC, Intel Xeon)."]}